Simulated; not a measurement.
{"formula": "AcAlF6", "space_group": "R-3m", "property": "electric field gradients and quadrupole couplings", "method": {"name": "r²SCAN", "program": "dft", "known_error": "In our tests on 74 crystals, 83 quadrupole couplings of various elements lay typically 10% from the measured ones, and within 25% four times in five, though small ones can be far off."}, "notes": ["The gradients are for atoms at rest. Vzz is the tensor's principal value of largest size. A coupling is the size of eQVzz/h, for the isotope's tabulated quadrupole moment Q (Stone, IAEA, INDC(NDS)-0833, 2021).", "We haven't compared a gradient at Ac with measurement, so the known error doesn't cover it.", "The values leave out spin–orbit coupling.", "The remaining notes are on the crystal's structure and ground state.", "The gap of a halide in r²SCAN is typically 25 to 35% too narrow, by our tests."], "caution": "Some of these results are doubtful; see the notes after them.", "values": {"sites": {"Al": {"Vzz_1e21_V_per_m2": -0.39, "asymmetry": 0.0, "Vzz_axis": "along c", "isotope": "27Al", "quadrupole_coupling_size_MHz": 1.39, "highest_NQR_line_MHz": 0.418}, "Ac": {"Vzz_1e21_V_per_m2": 9.84, "asymmetry": 0.0}, "F": {"Vzz_1e21_V_per_m2": -6.29, "asymmetry": 0.93}}}, "structure": {"cell": {"a": 7.057, "c": 6.803}, "sites": [["Al", "3a", 0, 0, 0], ["Ac", "3b", 0, 0, 0.5], ["F", "18h", 0.1168, 0.8832, 0.1614]], "relaxed_in": "r²SCAN", "starting_structure": "a calculated one from the Open Quantum Materials Database"}, "ground_state": {"method": "r²SCAN", "program": "dft", "energy_above_hull_meV_per_atom": 0, "magnetic_order": "none"}, "notes_on_the_results": {"notes": ["By Löwdin's projections, Al's p orbital along the axis of Vzz holds 0.40 electrons, and the two across it 0.36 each on average. These counts move charge from anions to cations, so they compare only between sites with like neighbours, and to about 0.03 electron. In our tests an imbalance of under 0.2 electron followed the gradient poorly.", "Where the asymmetry is near 1, Vzz's sign and axis say little."]}, "run_times": {"this_property": ["r²SCAN single point with electric field gradients (8 atoms, 432 k-points): 9 s on 4 vCPUs (Intel Xeon).", "r²SCAN single point (8 atoms, 432 k-points): 23 s on 4 vCPUs (Intel Xeon).", "Together these used 2.1 vCPU-minutes."]}}